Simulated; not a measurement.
{"title": "Selective deposition: the packing of a layer of aniline on bare CoSi₂(111), ending in a Si–Co–Si trilayer", "series": [{"series": "Selective deposition: a layer of aniline on each surface", "what_changes": "the surface"}, {"series": "Selective deposition: a layer of each inhibitor on bare CoSi₂(111), ending in a Si–Co–Si trilayer", "what_changes": "the inhibitor"}], "layer": "a layer of C₆H₆N and H from aniline, held by N–Si bonds", "equation": "aniline → C₆H₆N* + H*", "notation": "A star marks what is bound to the surface. The bonds to the face that are named or listed are only those of each molecule's largest fragment.", "method": {"slab": "The slab was cut from the bulk crystal, with 3 Si–Co–Si trilayers. The lowest is held at the bulk's places. For this record DFT relaxed all but the 27 held atoms of the slab's 81 (Co₂₇Si₅₄), in a periodic cell of 11.26 by 11.26 Å at 120° (1.10 nm²) that is 27.5 Å high.", "dft": "Plane-wave PAW DFT, with a cutoff of 510 eV (around which the plane waves fade out), a 3×3 mesh of k-points shifted from Γ by 0.5 and 0.5 of a step, Gaussian smearing of 0.2 eV and a dipole correction. Each gas is one molecule in a box, at the same cutoff. Structures were converged on r²SCAN+rVV10's own forces, nearly always to 0.04 eV/Å, and to 0.1 unless a doubt says otherwise, by our optimiser, in which a learned potential only chooses the next point. Each energy is then a single point with a search for lower electronic states, magnetic ones included. The values in optB88-vdW, rev-vdW-DF2 and RPBE are such single points on r²SCAN+rVV10's structures, and not those methods' own minima or saddles. RPBE has no dispersion term, so can put a state that dispersion binds, as it does a large adsorbed molecule, far too high.", "form": "Its form is the product of a first reaction on the clean face: scission of its N–H bond. Our rule on r²SCAN+rVV10's rates picked it as the likeliest to last, of the forms that were calculated.", "search": "Molecules were added one at a time, from 405 starts in all, which the potential PET-MAD (PET-MAD-S 1.6, learned from r²SCAN without spin), with D3(BJ) added, relaxed and ranked. In that search each took the lowest site that was left, and the earlier ones kept theirs, though DFT may have preferred other sites at each coverage. The best were also annealed from 450 K with a second learned potential. At each listed coverage DFT took a few steps from the best few of each search, and relaxed the lowest. A lower packing may exist."}, "known_errors": ["This method's transition states missed our check against measurements: r²SCAN+rVV10 put 18 of 19, mostly of small molecules on silicon and metals, lower against the gas than experiments do, and was off by 0.38 eV on average (76% of their mean size, or 3.7 decades in a rate at 250 °C), and rev-vdW-DF2 by 0.30 eV (59%). A second check judged r²SCAN+rVV10's mean errors by pass marks that we fixed beforehand. Its measurements are mostly of small molecules, and its desorptions mostly of weakly bound ones, near 200 K. The 55 free-energy barriers to desorption from metals were 22% off, mostly too high, which passes, but is no better than guessing one value for all (rev-vdW-DF2 was 30% off, mostly too low, and misses). Without Au and Ag r²SCAN+rVV10's error is 32%, which would miss. The 31 on bare oxides and graphite were 18% off, which passes (rev-vdW-DF2 was 29% off, and misses). The 20 prefactors of desorption were 1.5 decades off, mostly too high, which only just passes, but is no better than guessing one value for all. The 16 free-energy barriers to a first reaction on metals were 26% off, mostly too low, which misses (rev-vdW-DF2 was 26% off, mostly too low, and misses). The 14 free-energy barriers to a layer's decomposition on metals were 51% off, mostly too high, which misses, and is no better than guessing one value for all (rev-vdW-DF2 was 50% off, and misses). The worst was four times too high, in a perfect layer that left its fragments no free site, and 3 more layers gave no value. The 10 chances that a precursor reacts at a collision were 4.2 decades off, too high in 8, which misses, and is no better than guessing one value for all (rev-vdW-DF2 was 4.0 decades off, too high in 8, and misses). About half of those references are our estimates from the dose that saturates a face, whereas the calculation is for its best site. The 12 chances that H₂ or CH₄ reacts at a collision with a metal were 1.6 decades off, too high in 12, which passes (rev-vdW-DF2 was 1.0 decades off, too high in 10, and passes). The 43 full layers' densities were 27% off, which misses. On metals the outcome was right for 42 of 43 molecules that react on heating, and 18 of 27 that leave whole, which misses. Another 5 of its slowest cases hadn't ended. No rate was checked for a precursor of Mo, Ru or Hf, on a native oxide, or for any precursor on a layer.", "Of 30 random early layers that were searched again, twice as hard and from another seed, 28 (nine on conductors) were compared in r²SCAN+rVV10, as the other two had since been given another form. The full layer's count changed in 10 (36%), by one molecule in seven and by two in three, so its density is rough. At the same coverage the mean energy of adding moved by 0.05 eV on average (4% of its mean size), either way. The first molecule's moved by over 0.1 eV in five, and by 0.69 eV (32%) at most.", "Every molecule takes one form, that of the first on the clean face, and counts only if it lies about as close to the face as that. Later reactions, such as further bonds to the face or cross-links, are left out, as are the barriers to adding each molecule. The cell holds a whole number of molecules, so the density comes in steps of 0.91 per nm². A real layer has disorder and gaps that so small a cell can't show.", "Energies are electronic ones, extrapolated to no smearing, with no zero-point, thermal or entropy terms and no spin–orbit coupling. They hold for this slab and coverage, and the slab's size wasn't varied for this case.", "These are calculated steps on ideal slabs, and no forecast of whether or where a film grows, even where the methods agree. A rule that we built on such steps called 22 of 50 published cases of selective deposition rightly (44%), where always saying “no selectivity” gets 25."], "coverages": {"about": "An energy of adding is the equation's, for each molecule that was added since the row before, and is negative where that is favourable. Heights are those of each molecule's top atom above the clean face's four highest heavy atoms. The hidden share and the widest opening (a circle's diameter) are of the molecules' van der Waals spheres, seen from straight above. The spacing is the mean distance to the nearest molecule's foot. Charges are Bader's, for each molecule's largest fragment. All but the energies are r²SCAN+rVV10's.", "in_order": [{"molecules": 0, "per_nm2": 0.0, "dipole_e_Å": -0.06, "work_function_eV": 5.33}, {"molecules": 1, "per_nm2": 0.9, "energy_of_adding_eV": {"r²SCAN+rVV10": -1.84, "rev-vdW-DF2": -1.45, "optB88-vdW": -1.46, "RPBE": -0.35}, "bonds_to_the_face": {"N–Co": {"for_each_molecule": 1.0, "mean_Å": 2.1}, "N–Si": {"for_each_molecule": 1.0, "mean_Å": 1.79}}, "heights_Å": [5.0], "spacing_Å": 11.3, "hidden_share": 0.32, "widest_opening_Å": 5.8, "charge_e": -0.65, "dipole_e_Å": 0.48, "work_function_eV": 4.44}, {"molecules": 2, "per_nm2": 1.8, "bonds_to_the_face": {"N–Co": {"for_each_molecule": 1.0, "mean_Å": 2.12}, "N–Si": {"for_each_molecule": 1.0, "mean_Å": 1.79}}, "heights_Å": [5.2, 5.9], "spacing_Å": 3.9, "hidden_share": 0.53, "widest_opening_Å": 4.5, "charge_e": -0.67, "dipole_e_Å": 0.81, "work_function_eV": 3.91}, {"molecules": 3, "per_nm2": 2.7, "bonds_to_the_face": {"N–Co": {"for_each_molecule": 0.7, "mean_Å": 2.1}, "N–Si": {"for_each_molecule": 1.0, "mean_Å": 1.79}}, "heights_Å": [4.8, 5.4, 6.3], "spacing_Å": 5.4, "hidden_share": 0.83, "widest_opening_Å": 2.3, "charge_e": -0.73, "dipole_e_Å": 0.77, "work_function_eV": 3.97}, {"molecules": 4, "per_nm2": 3.6, "is": "the full layer", "bonds_to_the_face": {"N–Co": {"for_each_molecule": 0.8, "mean_Å": 2.12}, "N–Si": {"for_each_molecule": 1.0, "mean_Å": 1.79}}, "heights_Å": [5.2, 5.8, 5.8, 6.2], "spacing_Å": 3.6, "hidden_share": 0.94, "widest_opening_Å": 1.3, "charge_e": -0.71, "dipole_e_Å": 0.98, "work_function_eV": 3.65}, {"molecules": 5, "per_nm2": 4.6, "is": "one more than the full layer", "bonds_to_the_face": {"N–Co": {"for_each_molecule": 0.4, "mean_Å": 2.18}, "N–Si": {"for_each_molecule": 1.0, "mean_Å": 1.77}}, "heights_Å": [6.0, 6.1, 6.2, 6.3, 6.3], "spacing_Å": 3.4, "hidden_share": 0.99, "widest_opening_Å": 0.5, "charge_e": -0.74, "dipole_e_Å": 0.9, "work_function_eV": 3.75}]}, "full_layer": {"criterion": "By our own criterion the layer is full once further molecules would each gain over 0.6 eV less than the first, on average. That is, roughly and within bounds of our own, how much more weakly a molecule could bind and still be taken up and stay at 200 °C.", "molecules": 4, "per_nm2": 3.6, "count_by_each_method_among_the_listed_coverages": {"r²SCAN+rVV10": 4, "rev-vdW-DF2": 4, "optB88-vdW": 5, "RPBE": 3}}, "values": [{"quantity": "the energy of adding the first molecule", "eV": {"r²SCAN+rVV10": -1.84, "rev-vdW-DF2": -1.45, "optB88-vdW": -1.46, "RPBE": -0.35}, "agreement": "The slab's 3 methods with dispersion agree on the sign, and span 0.39 eV, or 21% of r²SCAN+rVV10's value. RPBE, without dispersion, has the same sign as r²SCAN+rVV10."}, {"quantity": "the mean energy of adding a molecule, up to the full layer", "eV": {"r²SCAN+rVV10": -1.67, "rev-vdW-DF2": -1.32, "optB88-vdW": -1.4, "RPBE": -0.01}, "agreement": "The slab's 3 methods with dispersion agree on the sign, and span 0.35 eV, or 21% of r²SCAN+rVV10's value."}], "structure": {"about": "The full layer as r²SCAN+rVV10 relaxed it, in Å, without the hydrogens on carbon. The vacuum lies along +z.", "cell_in_the_plane": [[11.26, 0.0], [-5.63, 9.75]], "molecules": ["N 4.56 5.89 14.90; C 4.65 6.85 15.96; C 5.88 7.24 16.49; C 5.93 8.19 17.51; C 4.77 8.74 18.02; C 3.54 8.33 17.51; C 3.48 7.40 16.48; H 3.98 5.11 15.21; H 6.07 3.02 14.45", "N 0.36 1.90 15.49; C 0.75 2.78 16.49; C 0.44 4.14 16.43; C 0.87 5.02 17.41; C 1.61 4.55 18.50; C 1.91 3.20 18.58; C 1.49 2.32 17.59; H 0.34 0.93 15.79; H 1.98 3.96 14.37", "N 8.60 2.40 14.90; C 8.47 2.97 16.20; C 8.99 2.25 17.27; C 8.95 2.76 18.56; C 8.35 3.99 18.80; C 7.79 4.69 17.74; C 7.85 4.19 16.44; H 9.11 1.53 15.02; H -3.65 7.19 14.38", "N -2.11 10.82 14.86; C -1.35 10.51 16.04; C -1.38 9.21 16.55; C -0.74 8.91 17.74; C -0.04 9.90 18.42; C 0.01 11.19 17.90; C -0.65 11.50 16.72; H -3.10 10.83 15.10; H -5.01 9.24 14.39"], "atoms_of_the_face_that_they_are_bonded_to": "Co -1.93 9.73 13.06; Co 1.93 3.32 12.92; Co 3.72 6.52 13.08; Co 5.64 3.25 13.01; Co -3.75 6.46 13.00; Co -5.63 9.72 12.98; Co -1.82 3.22 13.12; Si 3.76 2.24 13.53; Si 1.79 5.46 13.48; Si 7.44 2.12 13.55; Si 5.67 5.40 13.57; Si -3.77 8.61 13.42; Si 0.14 2.15 13.74"}, "run_times": ["search for a layer's packing with the learned potential PET-MAD and D3(BJ), 7 runs (95 to 179 atoms): 208 to 422 s each on 32 vCPUs (AMD EPYC, Intel Xeon).", "r²SCAN+rVV10 relaxation, with the learned potential PET-MAD choosing the steps, 3 runs (81 to 123 atoms): 57 to 337 s each on 16 vCPUs (AMD EPYC, Intel Xeon).", "r²SCAN+rVV10 single point, with a search for lower electronic states, 9 runs (81 to 165 atoms): 308 to 1,792 s each on 16 vCPUs (AMD EPYC, Intel Xeon).", "anneals by molecular dynamics, and relaxations with a learned potential, and not DFT, 6 runs (95 to 165 atoms): 58 to 177 s each on one shared H100.", "r²SCAN+rVV10 start of a relaxation, with the learned potential PET-MAD choosing the steps, 30 runs (95 to 165 atoms): 112 to 780 s each on 16 vCPUs (AMD EPYC, Intel Xeon).", "r²SCAN+rVV10 relaxation of a molecule in the DFT code, with the learned potential PET-MAD choosing the steps (14 atoms): 44 s on 8 vCPUs (AMD EPYC).", "r²SCAN+rVV10 single point of a molecule in the DFT code, with a search for lower electronic states (14 atoms): 64 s on 8 vCPUs (AMD EPYC).", "search for a layer's weakest molecule with the learned potential PET-MAD and D3(BJ) (137 atoms): 76 s on 16 vCPUs (Intel Xeon).", "rev-vdW-DF2 single point, with a search for lower electronic states, 7 runs (81 to 151 atoms): 250 to 951 s each on 16 vCPUs (AMD EPYC, Intel Xeon).", "optB88-vdW single point, with a search for lower electronic states, 7 runs (81 to 151 atoms): 427 to 987 s each on 16 vCPUs (Intel Xeon).", "RPBE single point, with a search for lower electronic states, 7 runs (81 to 151 atoms): 255 to 935 s each on 16 vCPUs (AMD EPYC, Intel Xeon).", "rev-vdW-DF2 single point of a molecule in the DFT code, with a search for lower electronic states (14 atoms): 30 s on 8 vCPUs (AMD EPYC).", "optB88-vdW single point of a molecule in the DFT code, with a search for lower electronic states (14 atoms): 28 s on 8 vCPUs (AMD EPYC).", "RPBE single point of a molecule in the DFT code, with a search for lower electronic states (14 atoms): 15 s on 8 vCPUs (AMD EPYC)."]}